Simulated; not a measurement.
{"formula": "CsLiP2O6", "space_group": "Fdd2", "property": "band gap", "method": {"name": "HSE06, without phonons or spin–orbit coupling, but for the values that name the coupling", "program": "dft"}, "notes": ["Coordinates of k are in the reciprocal axes of the conventional cell."], "values": {"band_gap_eV": 7.29, "gap_type": "direct", "valence_top_at": "Γ", "conduction_bottom_at": "Γ", "least_direct_gap_eV": 7.29, "band_gap_with_spin_orbit_eV": 7.29}, "structure": {"cell": {"a": 18.998, "b": 19.505, "c": 13.185}, "sites": [["Cs", "16b", 0.0014, 0.1281, 0], ["Cs", "16b", 0.1239, 0.2706, 0.7704], ["Li", "16b", 0.0199, 0.0942, 0.2793], ["Li", "16b", 0.1027, 0.0127, 0.8045], ["P", "16b", 0.0096, 0.3413, 0.0013], ["P", "16b", 0.0207, 0.387, 0.2182], ["P", "16b", 0.0792, 0.2469, 0.2548], ["P", "16b", 0.1194, 0.4738, 0.7213], ["O", "16b", 0.0113, 0.3881, 0.9128], ["O", "16b", 0.0199, 0.3059, 0.2408], ["O", "16b", 0.0276, 0.39, 0.0964], ["O", "16b", 0.0436, 0.1817, 0.2285], ["O", "16b", 0.0501, 0.0874, 0.7477], ["O", "16b", 0.0536, 0.2784, 0.003], ["O", "16b", 0.0626, 0.426, 0.6894], ["O", "16b", 0.0707, 0.1794, 0.529], ["O", "16b", 0.0847, 0.4201, 0.2603], ["O", "16b", 0.0877, 0.2539, 0.3761], ["O", "16b", 0.1015, 0.0332, 0.2871], ["O", "16b", 0.1041, 0.016, 0.9532]], "relaxed_in": "r²SCAN", "starting_structure": "a measured one from the Crystallography Open Database"}, "ground_state": {"method": "r²SCAN", "program": "dft", "energy_above_hull_meV_per_atom": 0, "band_gap_eV": 6.18, "magnetic_order": "none"}, "notes_on_the_results": {"notes": ["The valence bands are as high at a point near k = (0.33, 0, 0), to within 0.01 eV.", "Spin–orbit coupling doesn't change the gap in r²SCAN on this structure, and so is taken not to change HSE06's."], "on_the_method": {"known_error": "In our tests on 19 crystals other than halides to which it gave over 6 eV, HSE06 missed the measured gap, mostly an edge of absorption, by 0.65 eV on average, and was usually too narrow."}}, "run_times": {"this_property": ["HSE06 single point with band energies (80 atoms, 4 k-points, bands at 4 k-points): 89 s on 32 vCPUs (AMD EPYC).", "r²SCAN+SOC single point with band energies (80 atoms, 2×2×2 k-mesh, with a search for the band edges over many further k-points): 7.2 min on 16 vCPUs (AMD EPYC).", "Together these used 2.7 vCPU-hours.", "Of these, the runs added for a study of the band edges with spin–orbit coupling (methods run: r²SCAN+SOC) used 1.9 vCPU-hours.", "A calculation may also rest on runs that weren't added for it."]}}